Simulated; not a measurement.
{"formula": "Sr6Si2O", "space_group": "P2_1/c", "property": "surface energy and band edges", "of": {"face": "(0 0 1)", "termination": "half a plane of O, with 2 Sr at 0.50 Å beneath it as cut"}, "method": {"name": "r²SCAN on a slab, with HSE06 for the band edges that are marked so", "program": "dft", "known_error": "In our tests on ten faces, ionisation energies were on average 0.4 eV off in HSE06 and 0.8 in r²SCAN, and up to 1.1 and 1.7 too low (MgO), and seven faces' affinities 0.3 and 0.4 eV off on average, and up to 0.9 and 1.2; the surface energy is untested."}, "notes": ["The band edges given are the crystal's own.", "The surface stress is rough: in our test on one face of a metal, it went from 0.8 to 1.9 N/m with the mesh and the thickness.", "The cut leaves half of one plane on each side, and a face that ends in a whole plane can have very different values.", "The cut breaks 7.3 Sr–Si (3.58 to 3.59 Å) and 5.5 Sr–O (2.59 to 2.67 Å) bonds per nm², for the two new faces together.", "The slab is bare and stoichiometric. A learned potential (PET-OMat) chose its cut and starting positions, from which r²SCAN relaxed it, with its middle held. A reconstruction may have been missed."], "caution": "Some of these results are doubtful; see the notes after them.", "structure": {"cell": {"a": 7.205, "b": 7.627, "c": 12.574, "beta": 124.84}, "sites": [["Sr", "4e", 0.1511, 0.0254, 0.2421], ["Sr", "4e", 0.2358, 0.7052, 0.0486], ["Sr", "4e", 0.3409, 0.1868, 0.0482], ["Si", "4e", 0.2692, 0.0672, 0.7503], ["O", "2a", 0, 0, 0]], "relaxed_in": "r²SCAN", "starting_structure": "a calculated one from the Alexandria database", "slab": {"atoms": 108, "thickness_A": 31.0, "surface_cell": {"a": 7.63, "b": 14.41, "gamma": 90.0}}}, "values": {"surface_energy_J_per_m2": 0.63, "ionisation_energy_eV": 2.63, "electron_affinity_eV": 2.23, "ionisation_energy_hse06_eV": 2.65, "electron_affinity_hse06_eV": 2.07, "work_function_eV": 2.57, "gap_at_face_eV": 0.0, "tensile_surface_stress_averaged_over_directions_N_per_m": -0.3, "outer_atoms_move_out_from_slab_middle_A": {"O": -0.42}}, "ground_state": {"method": "r²SCAN", "program": "dft", "energy_above_hull_meV_per_atom": 72, "magnetic_order": "none", "kind_of_order_is_decided_in_this_method": false}, "notes_on_the_results": {"notes": ["The face has states of its own at the Fermi level. Moments or a larger reconstruction could open a gap and lower the energy.", "HSE06 was run on a mesh that is coarse for a slab with no gap, so its band edges are less sure.", "The remaining notes are on the crystal's structure and ground state.", "A rougher run with a net moment of 2 μB held in the primitive cell lay 6.3 meV per atom lower, so a state with moments probably lies lower.", "In r²SCAN, a gap as narrow as this crystal's is often half the real one, or less."]}, "run_times": {"this_property": ["The learned potential PET-OMat, first guess at the structure, which DFT may not use (18 atoms): 9 s on 4 vCPUs (Intel Xeon).", "The learned potential PET-OMat, screening and relaxations of candidate slabs, 3 runs (at most 128 atoms): from 60 s (1 face) to 7.5 min (13 faces) on 16 vCPUs, summing to 9.8 min.", "r²SCAN relaxation in a fixed cell, 7 runs (cell with vacuum): from 37 s (36 atoms, 9 k-points, 6 steps) to 2.7 min (108 atoms, 15 k-points, 4 steps) on 16 vCPUs, summing to 10 min.", "r²SCAN single point, 12 runs: from 7 s (18 atoms, 60 k-points) to 12 min (108 atoms, 32 k-points, cell with vacuum) on 16 vCPUs, summing to 19 min.", "r²SCAN single point with band energies, 3 runs (cell with vacuum): from 61 s (54 atoms, 12 k-points, bands at 17 k-points) to 5.6 min (108 atoms, 32 k-points, bands at 17 k-points) on 16 vCPUs (AMD EPYC), summing to 7.7 min.", "r²SCAN single point with band energies, 2 runs (18 atoms, 36 k-points, bands at 1 k-point): 21 to 23 s each on 4 vCPUs (Intel Xeon).", "HSE06 single point with band energies (18 atoms, 36 k-points, bands at 4 k-points): 55 s on 32 vCPUs (Intel Xeon).", "HSE06 single point, 3 runs (6 k-points, cell with vacuum): from 2.5 min (36 atoms) to 5.9 min (72 atoms) on 16 vCPUs, summing to 12 min.", "Together these used 16 vCPU-hours.", "These runs were for 3 cuts of its faces together."]}}